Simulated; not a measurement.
{"formula": "Cs3AuSi4", "space_group": "Pmmn", "property": "relaxed structure and formation energy", "method": {"name": "r²SCAN", "program": "dft", "known_error": "On alloys and other crystals with few anions or none in our tests, it missed measured formation enthalpies by 0.05 eV per atom and volumes by 1.5% on average. Its competing phases and elements may have used any of our builds. Put on one zero, their energies agreed within 0.13 meV per atom in nine of ten, but about one magnetic run in fifty ended in another state."}, "notes": ["A learned potential took the relaxation's first steps, and DFT finished it. No distortion of lower symmetry was looked for, except any that an order of spins or orbitals brings, so the crystal may be unstable against one.", "The values with spin–orbit coupling rest on a further run, with no atom moved. All the others leave it out.", "The hull is built from a list of measured and predicted phases of these elements, in the same method. Most of those were relaxed by a learned potential and then loosely by DFT, which in a few left the potential's cell as it was.", "In our tests the cohesive energies of 22 transition metals missed by 0.4 eV per atom on average, and a compound carries its elements' errors in proportion.", "A label such as Cs1 counts that element's sites, in the structure's order.", "The formation energy is relative to bcc Cs, fcc Au and diamond Si.", "Our list of phases has no other structure of this formula, so none was compared.", "In an intermetallic compound, boride, carbide or silicide of a transition metal, the gap in r²SCAN can be too wide as well as too narrow."], "values": {"formation_energy_eV_per_atom": -0.237, "energy_above_hull_meV_per_atom": 0, "cohesive_energy_eV_per_atom": 3.25, "band_gap_eV": 1.02, "gap_is_direct": false, "least_direct_gap_eV": 1.15, "density_g_per_cm3": 4.14, "volume_Å3_per_atom": 35.46, "magnetic_order": "none", "formation_energy_with_spin_orbit_eV_per_atom": -0.24, "band_gap_with_spin_orbit_eV": 0.93, "least_direct_gap_with_spin_orbit_eV": 1.05, "dimensions_of_bonding": 3, "is_polar": false, "nearest_neighbours_Å": {"Si–Si": 2.4, "Au–Si": 2.52, "Cs–Au": 3.64}, "neighbours": {"Cs1": "2 Au at 3.72 Å, 8 Si (2 at 3.79, 2 at 3.82 and 4 at 4.09 Å) and 4 Cs (2 at 3.91 and 2 at 4.60 Å)", "Cs2": "1 Au at 3.64 Å, 8 Si at 3.66 to 4.18 Å and 4 Cs (1 at 3.91, 2 at 4.08 and 1 at 4.60 Å)", "Au": "4 Si (2 at 2.52 and 2 at 2.53 Å) and 4 Cs (2 at 3.64 and 2 at 3.72 Å)", "Si1": "3 Si (2 at 2.40 and 1 at 2.56 Å), 1 Au at 2.52 Å and 6 Cs at 3.66 to 4.18 Å [1 more Au at 3.99 Å]", "Si2": "3 Si (2 at 2.40 and 1 at 2.53 Å), 1 Au at 2.53 Å and 6 Cs at 3.79 to 3.97 Å [1 more Au at 3.97 Å]"}, "lowest_mixture_of_other_formulas": [{"formula": "CsSi", "space_group": "P-43n", "share_of_atoms": 0.625, "formation_energy_eV_per_atom": -0.167, "structure_is_from": "the Materials Project"}, {"formula": "Cs2Au4Si", "space_group": "F-43m", "share_of_atoms": 0.219, "formation_energy_eV_per_atom": -0.454, "structure_is_from": "our own calculations"}, {"formula": "Si", "share_of_atoms": 0.156}], "energy_above_that_mixture_meV_per_atom": -33}, "structure": {"origin_choice": 2, "cell": {"a": 7.272, "b": 13.105, "c": 5.953}, "sites": [["Cs", "2a", 0.25, 0.25, 0.0661], ["Cs", "4e", 0.25, 0.0195, 0.6491], ["Au", "2b", 0.25, 0.75, 0.7984], ["Si", "4e", 0.25, 0.6525, 0.1642], ["Si", "4f", 0.5757, 0.25, 0.57]], "relaxed_in": "r²SCAN", "before_relaxation": {"source": "a calculated one, made by putting other elements into a structure from the Materials Project or the Crystallography Open Database and relaxing it with the learned potential PET-OMat", "space_group": "Pmmn", "origin_choice": 2, "cell": {"a": 7.277, "b": 13.222, "c": 6.001}, "sites": [["Cs", "2a", 0.25, 0.25, 0.0673], ["Cs", "4e", 0.25, 0.0153, 0.6577], ["Au", "2b", 0.25, 0.75, 0.8052], ["Si", "4e", 0.25, 0.6511, 0.1717], ["Si", "4f", 0.5724, 0.25, 0.5656]]}}, "notes_on_the_results": {"notes": ["The relaxed crystal is itself among the listed phases, one built by analogy with a form of Cs₃AuGe₄.", "No moments survive from a start with parallel spins.", "The band gap is indirect, from a point near k = (0.24, 0, 0) to the zone-boundary point k = (0.5, 0.5, 0). The least direct gap lies at a point near k = (0.33, 0.44, 0). Here k is in the reciprocal axes of the conventional cell."]}, "run_times": {"relaxation_and_ground_state": ["The learned potential PET-MAD, first guess at the structure, which DFT may not use (16 atoms): 13 s on 4 vCPUs (Intel Xeon).", "r²SCAN single point, 2 runs (16 atoms): 7 s (12 k-points) and 15 s (18 k-points, spin-polarised) on 4 vCPUs (Intel Xeon 6975P-C).", "r²SCAN relaxation (16 atoms, 18 k-points, 6 steps): 49 s on 4 vCPUs (Intel Xeon Platinum 8124M).", "r²SCAN relaxation (16 atoms, 105 k-points, 2 steps): 11 s on 16 vCPUs (AMD EPYC).", "r²SCAN single point with band energies, 3 runs (16 atoms, 18 k-points): from 10 s (bands at 12 k-points) to 64 s (bands at 60 k-points) on 4 vCPUs, summing to 97 s.", "r²SCAN+SOC single point with band energies (16 atoms, 12 k-points, bands at 14 k-points): 15 s on 16 vCPUs (AMD EPYC).", "Together these used 19 vCPU-minutes."]}}